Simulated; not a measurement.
{"formula": "Mn2GaB2", "space_group": "Cmmm", "property": "magnetocrystalline anisotropy and orbital moments", "method": {"name": "r²SCAN with spin–orbit coupling, in the projected form, by second variation, summed by tetrahedra", "program": "dft", "known_error": "On 20 ferromagnetic metals in our tests, given their measured structures and orders, it had the measured easy direction for 16 and the anisotropy constant within a factor of two for 10, but another order can reverse its sign. r²SCAN has no unique form for spins that can tilt. On 60 random magnets with small cells, in the DFT code but with smearing, older PAW data and coarser k-meshes, the spin–orbit part in its multicollinear form, which we trust less, differed from the projected form's by a median of 21%, and had the other sign for 6. In the projected form, second variation came within 10% of self-consistent runs for 56 of the 58 of those that had both."}, "notes": ["The anisotropy is for 0 K, and includes the dipolar energy. We haven't tested the orbital moments against measurements.", "The remaining notes are on the crystal's structure and ground state.", "r²SCAN can give a metal moments that are too large, or that the real one lacks, and can choose the wrong order."], "values": {"anisotropy_constant_MJ_per_m3": 0.084, "anisotropy_energy_meV_per_magnetic_atom": 0.013, "easy_axis": "b", "hard_axis": "c", "direction_is_clear_of_the_k_point_error": true, "orbital_moments_μB": {"spins along b": {"Mn": 0.007}, "spins along a": {"Mn": 0.008}}}, "structure": {"cell": {"a": 2.983, "b": 10.921, "c": 3.054}, "sites": [["Mn", "4i", 0, 0.1422, 0], ["Ga", "2c", 0.5, 0, 0.5], ["B", "4j", 0, 0.2906, 0.5]], "relaxed_in": "r²SCAN", "starting_structure": "a calculated one from the Open Quantum Materials Database"}, "ground_state": {"method": "r²SCAN", "program": "dft", "energy_above_hull_meV_per_atom": 89, "magnetic_order": "antiferromagnetic"}, "notes_on_the_results": {"notes": ["In the calculated order, spins are parallel out to 2.98 Å, and opposed in all of the Mn–Mn pairs at 3.05 Å and in none at 3.10 Å. The real crystal's pattern can be another.", "Spin–orbit coupling is added to the collinear state by second variation. In r²SCAN the spin moments within atomic spheres are Mn ±2.82 μB.", "The easiest direction is b. Spins along a cost 0.0131 meV per magnetic atom more, and along c, the hardest, 0.1561. The barrier between the first two is K = 0.084 MJ/m³, to within about 0.008 from the k-points and how they are summed.", "In meV per magnetic atom, the energy along a less that along b is made of +0.0136 from spin–orbit coupling in second variation with smearing, −0.0016 from removing the smearing and +0.0010 from the dipolar fields between the atoms (without a sample's shape). Half the change in each element's spin–orbit energy is Mn +0.0189, Ga −0.0053, B +0.0000. That splits what two elements cause together equally between them, and would add up to the first part if second order were exact.", "Orbital moments are means over a site's atoms, projected on orthogonalised (Löwdin) atomic orbitals, in second variation, and positive where parallel to the atom's spin.", "The dipolar part is summed over the spin density of the run without spin–orbit coupling. It leaves out each atom's field on itself, taking an atom to be all the points that lie nearest to it. With touching spheres as the atoms, it would be +0.0009 meV per magnetic atom, in place of +0.0010.", "In its projected form, r²SCAN sees the spin density only along the direction that is being tested, so a tilt of the spins away from that direction has no exchange field.", "The finest k-mesh has 3,200 points. The directions' energies are summed on it by tetrahedra, which have no smearing but converge more slowly with the k-mesh. The density, the spin and orbital moments and the elements' shares have a Gaussian smearing of 0.1 eV. The PAW data and the cutoff, of 528 eV, are the defaults of the DFT code."]}, "run_times": {"this_property": ["r²SCAN single point (10 atoms, 400 k-points, spin-polarised): 27 s on 4 vCPUs (Intel Xeon).", "NumPy and SciPy, dipolar sum over the spin density: 7 s on 4 vCPUs (Intel Xeon).", "r²SCAN single point with force-theorem magnetic anisotropy, continued from the converged state (10 atoms, 400 k-points, 3,200-point k-mesh for the non-self-consistent bands, spin-polarised): 7.7 min on 4 vCPUs (Intel Xeon).", "Together these used 33 vCPU-minutes."]}}